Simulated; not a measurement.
{"formula": "Sc5Ni2Ru", "space_group": "I4/mcm", "property": "Mössbauer parameters", "of": {"nucleus": "99Ru"}, "method": {"name": "r²SCAN", "program": "dft", "known_error": "In our tests its isomer shifts missed 11 measured ones by 0.06 mm/s on average, of a range of 1.9."}, "notes": ["The parameters are for atoms at rest. Velocities are for the γ ray of 89.4 keV. The coupling is eQVzz, for the excited level's tabulated quadrupole moment Q of +231 mb (Stone, IAEA, INDC(NDS)-0833, 2021).", "The isomer shift is against Ru metal, from the density at the nucleus by a straight line that is fitted to the measured shifts of 11 sites. Four of those are complex ions, which we calculated in salts of our own choice. We haven't compared this nucleus's calculated couplings with measured ones."], "structure": {"cell": {"a": 6.515, "c": 13.891}, "sites": [["Sc", "4c", 0, 0, 0], ["Sc", "16l", 0.1764, 0.6764, 0.1479], ["Ni", "8h", 0.3777, 0.8777, 0], ["Ru", "4a", 0, 0, 0.25]], "relaxed_in": "r²SCAN", "starting_structure": "a calculated one from the Alexandria database"}, "values": {"sites": {"Ru": {"isomer_shift_mm_per_s": 0.28, "quadrupole_coupling_mm_per_s": -0.67, "Vzz_1e21_V_per_m2": -8.67, "asymmetry": 0, "Vzz_axis": "along c"}}}, "ground_state": {"method": "r²SCAN", "program": "dft", "energy_above_hull_meV_per_atom": 17, "magnetic_order": "none"}, "notes_on_the_results": {"notes": ["By Löwdin's projections, Ru's d orbitals hold 7.70 electrons, and dxy + dx²−y² − (dxz + dyz)/2 − dz² is +0.02, with z along the axis of Vzz. These counts move charge from anions to cations, so they compare only between sites with like neighbours, and to about 0.03 electron. A positive imbalance makes Vzz more positive, but uneven p orbitals, which aren't counted, often outweigh it."]}, "run_times": {"this_property": ["r²SCAN single point with electric field gradients, 2 runs (16 atoms): 12 s (392 k-points) and 23 s (600 k-points) on 16 vCPUs (AMD EPYC).", "r²SCAN single point (16 atoms, 392 k-points): 18 s on 16 vCPUs (AMD EPYC).", "Together these used 14 vCPU-minutes."]}}